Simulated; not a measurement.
{"formula": "CsEuW2O8", "space_group": "C2/c", "property": "orbital make-up of the electronic states", "method": {"name": "r²SCAN, with Löwdin's projections of the states", "program": "our DFT code", "known_error": "In our tests on 61 crystals, our DFT code and VASP agreed within 0.05 eV on a centre and 1 point on a share nine times in ten, but another choice of orbitals often changes a share by 10 to 60% of itself, and typically moves a centre by 0.1 eV, or by 0.3 for an early metal's d and 0.7 for a metal's p."}, "notes": ["Our DFT code projects the states on free atoms' orbitals, made orthogonal by Löwdin's method, and our own script averages over energy, so counts and shares are approximate.", "A shell's centre is the mean energy of the middle 80% of its filled states, over all its element's atoms, and its marks are the means around their 10% and 90% points. Its count includes its share of the bonds, so a formally empty shell has one too.", "What a shell has below the lowest energy that is counted, as in the 2s bands of N, O and F, is left out, so its count can be short.", "Energies are from the valence-band top, and states are counted down to −12 eV, or −17 for Cs 5p. A shell may have gaps between its marks, so its centre is a mean and needn't be a level. Weight in a distant band can pull a mark far out, and the centre too.", "The shares of the highest filled and the lowest empty state are means over any states that are degenerate with them. Those within 0.3 eV can differ, since a flatter band nearby can outweigh that state.", "The rest of the states lies in shells that aren't named, such as most elements' outer s, or in no orbital, as between the atoms. Most metals' empty p shells aren't projected on, so their neighbours' counts and shares take in part of that weight.", "The empty d shell of Cs isn't projected on, so the other atoms' shares take in part of that weight.", "The d shell of Eu is wide enough to take in part of the neighbours' states, so its weight in the filled states can be too high.", "These states are calculated without spin–orbit coupling, which would split Cs 5p, Eu 4f and W 5d.", "The remaining notes are on the crystal's structure and ground state.", "r²SCAN puts Eu's filled 4f levels too high, which narrows the gap of a compound of divalent Eu or closes it, and its volume can be 5% too small. It also binds trivalent Eu too weakly, by about 0.6 eV for each Eu atom beyond its usual error, in our test against measurement.", "Beside the open 4f shell of trivalent Ce, Eu or Yb, the gap in r²SCAN usually opens at the 4f levels, and was 4 to 8 times too narrow in our tests on five oxides.", "r²SCAN can choose the wrong magnetic order, or give one to a crystal that really has none."], "caution": "The crystal's structure or ground state is in some doubt; see the notes after the results.", "structure": {"cell": {"a": 10.793, "b": 10.719, "c": 7.663, "beta": 130.19}, "sites": [["Cs", "4e", 0, 0.196, 0.25], ["Eu", "4e", 0, 0.7721, 0.25], ["W", "8f", 0.1916, 0.4974, 0.7272], ["O", "8f", 0.024, 0.3946, 0.9717], ["O", "8f", 0.1355, 0.0773, 0.7029], ["O", "8f", 0.1847, 0.4338, 0.4313], ["O", "8f", 0.2292, 0.1558, 0.1367]], "relaxed_in": "r²SCAN", "starting_structure": "a calculated one from the Materials Project"}, "values": {"filled_shells": {"Cs 5p": {"electrons_per_atom": 5.9, "centre_eV": -5.42, "lower_mark_eV": -6.0, "upper_mark_eV": -3.0}, "Eu 5d": {"electrons_per_atom": 1.1, "centre_eV": -2.78, "lower_mark_eV": -5.1, "upper_mark_eV": -0.8}, "Eu 4f": {"electrons_per_atom": 6.2, "centre_eV": -0.93, "lower_mark_eV": -1.7, "upper_mark_eV": -0.3}, "W 5d": {"electrons_per_atom": 3.1, "centre_eV": -3.79, "lower_mark_eV": -5.3, "upper_mark_eV": -2.0}, "O 2p": {"electrons_per_atom": 4.8, "centre_eV": -2.1, "lower_mark_eV": -4.7, "upper_mark_eV": -0.4}}, "shares_within_0.3_eV_of_the_valence_band_top_percent": {"O 2p": 70, "Eu 4f": 27, "W 5d": 1, "the rest": 2}, "shares_within_0.3_eV_of_the_conduction_band_bottom_percent": {"Eu 4f": 86, "O 2p": 11, "W 5d": 1, "the rest": 1}, "shares_of_the_highest_filled_state_percent": {"O 2p": 81, "Eu 4f": 16, "the rest": 2}, "shares_of_the_lowest_empty_state_percent": {"Eu 4f": 92, "O 2p": 6, "W 5d": 1, "the rest": 1}}, "ground_state": {"method": "r²SCAN", "program": "our DFT code", "energy_above_hull_meV_per_atom": 0, "magnetic_order": "antiferromagnetic"}, "notes_on_the_results": {"notes": ["The highest energy at which Cs 5p holds most of the states is −5.39 eV, with no empty range between that and the next filled states.", "The remaining notes are on the crystal's structure and ground state.", "Learned potentials relaxed some other structures of this formula and put them higher, and DFT didn't calculate them, so one may still be lower.", "Its Eu has a moment of about 6 μB, which marks it as trivalent, or nearly so. The real trivalent ion has no moment in its ground state, since its orbital moment, which is left out here, cancels its spin. r²SCAN also puts its one empty majority-spin 4f level at or just above the Fermi level, which closes any real gap or makes it far too narrow."]}, "run_times": {"this_property": ["Our DFT code, r²SCAN single point with density of states, with its SCF unconverged (48 atoms, 48 k-points, 294-point k-mesh for the density of states, spin-polarised): 4.3 min on 16 vCPUs (AMD EPYC).", "Our DFT code, r²SCAN single point with density of states (48 atoms, 48 k-points, 294-point k-mesh for the density of states, spin-polarised): 17 min on 32 vCPUs (Intel Xeon).", "Together these used 10 vCPU-hours."]}}